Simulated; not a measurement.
{"formula": "C9H6O8Pb2", "space_group": "P-1", "property": "spin–orbit splittings at the band edges", "method": {"name": "r²SCAN with spin–orbit coupling", "program": "dft", "known_error": "In our tests on 11 semiconductors with no atom heavier than tellurium, r²SCAN's split-off energies were typically 5% under the measured ones (in Carrier and Wei, arXiv:cond-mat/0403409), while its gaps are usually too narrow, and its spin splittings have had only one test against measurement (Sakano et al., arXiv:1205.3005)."}, "notes": ["The bands, and so the gap, were made self-consistent with spin–orbit coupling, with no atom moved.", "The crystal has an inversion, which with time reversal keeps every level twofold, so no band's spins are split.", "Coordinates of k are in the reciprocal axes of the conventional cell.", "The remaining notes are on the crystal's structure and ground state.", "The gap in r²SCAN+rVV10 is typically 20 to 30% too narrow, by our tests."], "structure": {"cell": {"a": 7.555, "b": 7.591, "c": 10.618, "alpha": 67.4, "beta": 71.32, "gamma": 86.67}, "sites": [["Pb", "2i", 0.2193, 0.4741, 0.0587], ["Pb", "2i", 0.2623, 0.3565, 0.7261], ["H", "2i", -0.0053, 0.7852, 0.9868], ["H", "2i", 0.0342, 0.9742, 0.7825], ["H", "2i", 0.0785, 0.9089, 0.1292], ["H", "2i", 0.143, 0.6572, 0.4034], ["H", "2i", 0.2314, 0.0736, 0.5635], ["H", "2i", 0.4217, 0.8907, 0.8545], ["C", "2i", 0.037, 0.7369, 0.6423], ["C", "2i", 0.1762, 0.8503, 0.5003], ["C", "2i", 0.2184, 0.7846, 0.389], ["C", "2i", 0.2681, 0.0178, 0.4794], ["C", "2i", 0.3608, 0.8808, 0.2605], ["C", "2i", 0.4121, 0.1131, 0.3518], ["C", "2i", 0.4048, 0.8081, 0.1418], ["C", "2i", 0.4629, 0.0402, 0.2439], ["C", "2i", 0.4897, 0.7081, 0.6669], ["O", "2i", -0.0079, 0.5644, 0.6702], ["O", "2i", 0.0298, 0.1879, 0.2667], ["O", "2i", 0.0442, 0.0366, 0.8461], ["O", "2i", 0.0453, 0.3499, 0.952], ["O", "2i", 0.2742, 0.7919, 0.0967], ["O", "2i", 0.3374, 0.6423, 0.7724], ["O", "2i", 0.4296, 0.2355, 0.9053], ["O", "2i", 0.4425, 0.3703, 0.4207]], "relaxed_in": "r²SCAN+rVV10", "starting_structure": "a measured one from the Crystallography Open Database"}, "values": {"r²SCAN_gap_without_the_coupling_eV": 3.28, "r²SCAN_gap_with_the_coupling_eV": 3.25, "valence_top_at": "near k = (−0.08, 0.29, 0.54)", "conduction_bottom_at": "zone-boundary point k = (0, 0, 0.5)", "valence_spin_splitting_meV": 0, "valence_spin_splitting_coefficient_α_eV_Å": 0, "conduction_spin_splitting_meV": 0, "conduction_spin_splitting_coefficient_α_eV_Å": 0}, "ground_state": {"method": "r²SCAN+rVV10", "program": "dft", "energy_above_hull_meV_per_atom": 121, "magnetic_order": "none"}, "notes_on_the_results": {"notes": ["Without the coupling, the conduction edge at the zone-boundary point k = (0, 0, 0.5) has three levels within 228 meV. With it, the second pair of levels there lies 164 meV higher than the first, and the third 231 meV higher. The closest fit to one threefold level has a split-off energy of under 1 meV. That doesn't count as a value, since the fit misses one of the levels by 13 meV.", "Without the coupling, the valence edge isn't a threefold level that lies clear of the other bands, so it gets no split-off energy."]}, "run_times": {"this_property": ["r²SCAN single point, 2 runs (50 atoms): 11 s (3×3×3 k-mesh) and 21 s (84 k-points) on 16 vCPUs (AMD EPYC).", "r²SCAN single point with band energies, 3 runs (50 atoms, 3×3×3 k-mesh): from 13 s (bands at 15 k-points) to 29 s (bands at 107 k-points) on 16 vCPUs (AMD EPYC), summing to 65 s.", "r²SCAN+SOC single point with band energies (50 atoms, 3×3×3 k-mesh, with a search for the band edges over many further k-points): 36 s on 16 vCPUs (AMD EPYC).", "Together these used 35 vCPU-minutes."]}}